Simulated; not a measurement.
{"formula": "RbTl2HoBr6", "space_group": "R3", "property": "relaxed structure and formation energy", "method": {"name": "r²SCAN+rVV10", "program": "Our DFT code, and our DFT code for spin–orbit coupling"}, "notes": ["A learned potential took the relaxation's first steps, and DFT finished it. No distortion of lower symmetry was looked for, except any that an order of spins or orbitals brings, so the crystal may be unstable against one.", "The values with spin–orbit coupling rest on a further run, with no atom moved. All the others leave it out. In our tests on six compounds, our DFT code and VASP differed by 0.01 eV per atom on average in the coupling's effect on the formation energy.", "The hull is built from a list of measured and predicted phases of these elements, in the same method. Most of those were relaxed by a learned potential and then loosely by DFT, which in a few left the potential's cell as it was.", "A label such as Tl1 counts that element's sites, in the structure's order.", "Our list of phases has no other structure of this formula, so none was compared.", "Ho is calculated as trivalent, with its 4f electrons held in the core, so their moment and levels are left out. Its PAW file is pslibrary's, regenerated with an added f projector that was set by agreement with VASP.", "The gap in r²SCAN+rVV10 is usually too narrow, but the 4f levels that are left out, above all Pr's and Tb's, can really lie inside a wide gap, and make the real one narrower still.", "With spin–orbit coupling a gap in r²SCAN+rVV10 is usually too narrow, so it needn't be nearer the real one than the gap without."], "caution": "Some of these results are doubtful; see the notes after them.", "values": {"formation_energy_eV_per_atom": -1.616, "energy_above_hull_meV_per_atom": 40, "band_gap_eV": 4.28, "gap_is_direct": false, "least_direct_gap_eV": 4.41, "density_g_per_cm3": 5.04, "volume_Å3_per_atom": 37.51, "magnetic_order_without_4f_moments": "none", "formation_energy_with_spin_orbit_eV_per_atom": -1.58, "band_gap_with_spin_orbit_eV": 3.83, "least_direct_gap_with_spin_orbit_eV": 3.91, "dimensions_of_bonding": 3, "is_polar": true, "nearest_neighbours_Å": {"Ho–Br": 2.77, "Tl–Br": 3.25, "Rb–Br": 3.27}, "neighbours": {"Rb": "6 Br (3 at 3.27 and 3 at 3.39 Å) [RbBr₆ octahedron, angles 79 to 108°]", "Tl1": "6 Br (3 at 3.25 and 3 at 3.44 Å)", "Tl2": "6 Br (3 at 3.31 and 3 at 3.33 Å)", "Ho": "6 Br (3 at 2.77 and 3 at 2.79 Å) [HoBr₆ octahedron, angles 85 to 95°]", "Br1": "1 Ho at 2.79 Å, 2 Tl at 3.25 and 3.31 Å and 1 Rb at 3.27 Å", "Br2": "1 Ho at 2.77 Å, 2 Tl at 3.33 and 3.44 Å and 1 Rb at 3.39 Å"}, "lowest_mixture_of_other_formulas": [{"formula": "Tl3HoBr6", "space_group": "P2_1/c", "share_of_atoms": 0.5, "formation_energy_eV_per_atom": -1.43, "structure_is_from": "OQMD"}, {"formula": "Rb2HoBr5", "space_group": "Pnma", "share_of_atoms": 0.4, "formation_energy_eV_per_atom": -2.114, "structure_is_by_analogy": true}, {"formula": "TlBr", "space_group": "Pm-3m", "share_of_atoms": 0.1, "formation_energy_eV_per_atom": -0.954, "structure_is_from": "the Materials Project"}], "energy_above_that_mixture_meV_per_atom": 40}, "structure": {"cell": {"a": 8.217, "c": 19.246}, "sites": [["Rb", "3a", 0, 0, 0], ["Tl", "3a", 0, 0, 0.2154], ["Tl", "3a", 0, 0, 0.7353], ["Ho", "3a", 0, 0, 0.5155], ["Br", "9b", 0.0002, 0.7344, 0.606], ["Br", "9b", 0.0754, 0.3614, 0.1055]], "relaxed_in": "r²SCAN+rVV10", "before_relaxation": {"source": "a calculated one from the Alexandria database", "space_group": "R3", "cell": {"a": 8.219, "c": 21.234}, "sites": [["Rb", "3a", 0, 0, 0], ["Tl", "3a", 0, 0, 0.2029], ["Tl", "3a", 0, 0, 0.7136], ["Ho", "3a", 0, 0, 0.5105], ["Br", "9b", 0.0056, 0.734, 0.5935], ["Br", "9b", 0.0683, 0.3632, 0.1059]]}}, "notes_on_the_results": {"notes": ["The crystal's relaxation moved far from the starting structure.", "Through its 6 Br, Tl1 shares edges with 3 Ho, and corners with 6 Tl (Tl–Br–Tl 109 to 130°). Through its 6 Br, Tl2 shares a face with 1 Ho, and corners with 6 Tl (Tl–Br–Tl 109 to 130°) and 3 Ho. Through its 6 Br, Ho shares a face with 1 Tl, edges with 3 Tl, and corners with 3 Tl. That count leaves out Rb.", "The formation energy is relative to bcc Rb, hcp Tl, hcp Ho (with weak ferromagnetic 5d moments in r²SCAN+rVV10; another order or stacking of that metal may lie slightly lower) and solid Br₂.", "Formation energies here have false steps from one lanthanide to the next. The energy above the hull mostly cancels these steps. These calculations overstate the lanthanides' contraction. In our r²SCAN tests against measured cells, insulators' volumes were typically 2% too large with Pr or Nd and 1 to 2% too small with Dy to Tm, against 0.5% too large with Y, La or Lu.", "No moments survive from a start with parallel spins.", "The band gap is indirect, from Γ to a point near k = (0.15, 0.36, 0.9). The least direct gap lies at a point near k = (0.15, 0.2, 1.25). Here k is in the reciprocal axes of the conventional cell.", "The earlier builds can't add it with PAW files that hold 4f electrons in the core. The two runs' gaps are 3.83 eV with the coupling and 4.28 eV without it, and the gap that is given adds that change to the ground state's own."], "on_the_method": {"known_error": "On compounds with a large volume per atom in our tests, it missed measured formation enthalpies by 0.06 eV per atom and volumes by 1.7% on average. Its competing phases and elements may have used any of our builds. Put on one zero, their energies agreed within 0.13 meV per atom in nine of ten, but about one magnetic run in fifty ended in another state."}}, "run_times": {"relaxation_and_ground_state": ["The learned potential PET-OMat, first guess at the structure, which DFT may not use (10 atoms): 8 s on 4 vCPUs (Intel Xeon).", "Our DFT code, r²SCAN+rVV10 single point (10 atoms, 3×3×3 k-mesh, spin-polarised): 30 s on 4 vCPUs (Intel Xeon).", "Our DFT code, r²SCAN+rVV10 relaxation, 2 runs (10 atoms, 3×3×3 k-mesh): 18 s (2 steps) and 37 s (7 steps) on 4 vCPUs (Intel Xeon).", "Our DFT code, r²SCAN+rVV10 relaxation (10 atoms, 5×5×5 k-mesh, 2 steps): 14 s on 16 vCPUs (Intel Xeon).", "Our DFT code, r²SCAN+rVV10 single point with band energies, 3 runs (10 atoms, 3×3×3 k-mesh): from 13 s (bands at 47 k-points) to 15 s (bands at 55 k-points) on 16 vCPUs (Intel Xeon), summing to 41 s.", "Our DFT code, r²SCAN+rVV10 single point with band energies (10 atoms, 3×3×3 k-mesh, bands at 15 k-points): 19 s on 4 vCPUs (Intel Xeon).", "Our DFT code, r²SCAN+rVV10 single point with band energies (10 atoms, 16 k-points, bands at 11 k-points): 27 s on 4 vCPUs (Intel Xeon).", "Our DFT code, r²SCAN+rVV10+SOC single point with band energies (10 atoms, 16 k-points, bands at 11 k-points, with a search for the band edges over many further k-points): 77 s on 4 vCPUs (Intel Xeon).", "Together these used 29 vCPU-minutes."]}}